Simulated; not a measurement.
{"formula": "TmPO4", "space_group": "I4_1/amd", "property": "band gap under pressure", "method": {"name": "r²SCAN, from cells of slightly less and more volume with the shape and atoms relaxed, at 0 K", "program": "our DFT code", "known_error": "In our tests of r²SCAN on nine mostly stiff crystals without moments, the gap's dE/d ln V was on average 1.0 eV from the measured one and its dE/dP 7 meV per GPa, though a soft crystal's error per GPa can be many times that; none of those tests used our PAW files with 4f in the core."}, "notes": ["With 4f held in the core, the band edges are those of the other electrons, and the real crystal may have a 4f level between them.", "The remaining notes are on the crystal's structure and ground state.", "Tm is calculated as trivalent, with its 4f electrons held in the core, so their moment and levels are left out. Its PAW file is pslibrary's, regenerated with an added f projector that was set by agreement with VASP.", "Tm's empty 4f level may really lie below the conduction band, and narrow the gap.", "The gap in r²SCAN is usually too narrow, unless a real 4f level lies inside it."], "caution": "The crystal's structure or ground state is in some doubt; see the notes after the results.", "values": {"gap_slope_with_pressure_meV_per_GPa": 50.3, "gap_slope_with_log_volume_eV": -8.07, "least_direct_gap_slope_with_log_volume_eV": -8.07, "hydrostatic_bulk_modulus_GPa": 160}, "measured": ["The measured bulk modulus is 144 GPa, at room temperature, by x-ray diffraction under pressure, on a single crystal with misoriented domains (Gomis et al., arXiv:1705.10721, 2017).", "A bulk modulus that is fitted to volumes under pressure depends on how fast the fit lets it rise with pressure, and can be off by several per cent. At room temperature it also tends to lie below its value at 0 K.", "Measured: bulk modulus 144 GPa (zircon, 300 K, high-pressure XRD).", "Measured: bulk modulus 135 GPa (zircon, high-pressure powder XRD)."], "structure": {"origin_choice": 2, "cell": {"a": 6.803, "c": 5.947}, "sites": [["Tm", "4a", 0, 0.75, 0.125], ["P", "4b", 0, 0.25, 0.375], ["O", "16h", 0, 0.0735, 0.2129]], "relaxed_in": "r²SCAN", "starting_structure": "a measured one from the Crystallography Open Database"}, "ground_state": {"method": "r²SCAN", "program": "our DFT code", "energy_above_hull_meV_per_atom": 0, "band_gap_eV": 6.99, "magnetic_order_without_4f_moments": "none"}, "notes_on_the_results": {"notes": ["With 2% less and more volume (steps of 0.02 in ln V), and the shape and atoms relaxed, the pressure changes by +3.40 and −3.02 GPa, which is a bulk modulus of 160 GPa. Each 1% of volume changes a by 0.41% and c by 0.17%.", "The r²SCAN gap changes by +162 meV when squeezed and by −161 meV when stretched, so dE/d ln V is −8.07 eV and dE/dP is 50.3 meV per GPa.", "The gap stays direct, so the least direct gap has nearly the same slope.", "The remaining notes are on the crystal's structure and ground state.", "Learned potentials relaxed some other structures of this formula and put them higher, and DFT didn't calculate them, so one may still be lower."]}, "run_times": {"this_property": ["Our DFT code, r²SCAN relaxation in a fixed cell, 5 runs (12 atoms, 256 k-points): from 5 s (3 steps) to 18 s (4 steps) on 16 vCPUs, summing to 45 s.", "Our DFT code, r²SCAN single point with band energies, 3 runs (12 atoms, 4×4×4 k-mesh, bands at 38 k-points): 8 to 10 s each on 4 vCPUs (AMD EPYC), summing to 27 s.", "Together these used 14 vCPU-minutes."]}}